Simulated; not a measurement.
{"formula": "V5Cr3", "space_group": "P4/mmm", "property": "relaxed structure and formation energy", "method": {"name": "r²SCAN", "program": "dft", "known_error": "On magnetic metals in our tests, it missed measured formation enthalpies by 0.08 eV per atom and volumes by 2% on average. Its competing phases and elements may have used one too. Put on one zero, their energies agreed within 0.13 meV per atom in nine of ten, but about one magnetic run in fifty ended in another state."}, "notes": ["A learned potential took the relaxation's first steps, and DFT finished it. No distortion of lower symmetry was looked for, except any that an order of spins or orbitals brings, so the crystal may be unstable against one.", "The hull is built from a list of measured and predicted phases of these elements, in the same method. Most of those were relaxed by a learned potential and then loosely by DFT, which in a few left the potential's cell as it was.", "In our tests the cohesive energies of 22 transition metals missed by 0.4 eV per atom on average, and a compound carries its elements' errors in proportion.", "The states at the Fermi level are averaged over about 0.1 eV.", "A label such as V1 counts that element's sites, in the structure's order.", "The formation energy is relative to bcc V and antiferromagnetic bcc Cr.", "Our list of phases has no other structure of this formula, so none was compared.", "r²SCAN puts the magnetic metals Cr, Fe and Co too low in energy beside many of their compounds, so one that has been made can seem unstable, most of all where that element is among its competing phases. In our tests, the formation energies of CoSb, Co₂P, Zr₂Co, HfCo₂, FeGe, FeSi and Cr₃Si lay about 0.1 to 0.2 eV per atom above measured ones, but those of Pt's alloys with Cr or Fe (CrPt₃, FePt, FePt₃ and Fe₃Pt) lay about as far below.", "r²SCAN can give a metal moments that are too large, or that the real one lacks, and can choose the wrong order."], "values": {"formation_energy_eV_per_atom": 0.02, "energy_above_hull_meV_per_atom": 20, "cohesive_energy_eV_per_atom": 4.21, "band_gap_eV": 0.0, "states_at_fermi_level_per_eV_per_atom": 0.99, "unenhanced_sommerfeld_coefficient_mJ_per_K2_per_mol_of_atoms": 2.34, "density_g_per_cm3": 6.75, "volume_Å3_per_atom": 12.63, "magnetic_order": "ferrimagnetic", "kind_of_order_is_decided_in_this_method": true, "net_moment_μB_per_formula_unit": 1.17, "dimensions_of_bonding": 3, "is_polar": false, "nearest_neighbours_Å": {"V–Cr": 2.51}, "neighbours": {"V1": "8 Cr at 2.54 Å and 6 V (2 at 2.90 and 4 at 2.93 Å)", "V2": "5 Cr (4 at 2.51 and 1 at 3.01 Å) and 9 V (4 at 2.60, 1 at 2.90 and 4 at 2.93 Å)", "V3": "5 Cr (4 at 2.52 and 1 at 2.99 Å) and 9 V (4 at 2.60, 1 at 2.87 and 4 at 2.93 Å)", "Cr1": "10 V (8 at 2.52 and 2 at 3.01 Å) and 4 Cr at 2.93 Å", "Cr2": "9 V (4 at 2.51, 4 at 2.54 and 1 at 2.99 Å) and 5 Cr (4 at 2.93 and 1 at 2.95 Å)"}, "lowest_mixture_of_other_formulas": [{"formula": "V", "share_of_atoms": 0.625}, {"formula": "Cr", "share_of_atoms": 0.375}], "energy_above_that_mixture_meV_per_atom": 20}, "structure": {"cell": {"a": 2.926, "c": 11.807}, "sites": [["V", "1a", 0, 0, 0], ["V", "2g", 0, 0, 0.2452], ["V", "2h", 0.5, 0.5, 0.3784], ["Cr", "1b", 0, 0, 0.5], ["Cr", "2h", 0.5, 0.5, 0.1249]], "relaxed_in": "r²SCAN", "before_relaxation": {"source": "a calculated one from the Open Quantum Materials Database", "space_group": "P4/mmm", "cell": {"a": 2.909, "c": 11.699}, "sites": [["V", "1a", 0, 0, 0], ["V", "2g", 0, 0, 0.2441], ["V", "2h", 0.5, 0.5, 0.3787], ["Cr", "1b", 0, 0, 0.5], ["Cr", "2h", 0.5, 0.5, 0.125]]}}, "notes_on_the_results": {"notes": ["The relaxed crystal is itself among the listed phases, one from OQMD."]}, "run_times": {"relaxation_and_ground_state": ["The learned potential PET-OMat, first guess at the structure, which DFT may not use (8 atoms): 10 s on 4 vCPUs (AMD EPYC).", "r²SCAN single point, 70 runs (8 atoms, spin-polarised): from 27 s (98 k-points) to 2.3 min (392 k-points, light settings) on 4 vCPUs (AMD EPYC), summing to 76 min.", "r²SCAN relaxation, 5 runs (8 atoms): from 7 s (864 k-points, 5 steps) to 21 s (324 k-points, spin-polarised, 9 steps) on 16 vCPUs, summing to 66 s.", "r²SCAN relaxation (8 atoms, 392 k-points, 6 steps): 15 s on 4 vCPUs (AMD EPYC).", "r²SCAN single point, 12 runs: from 9 s (8 atoms, 484 k-points, light settings) to 89 s (16 atoms, 196 k-points, spin-polarised, light settings) on 4 vCPUs (AMD EPYC), summing to 5.4 min.", "r²SCAN single point, 6 runs (16 atoms, 256 k-points, spin-polarised, light settings): 15 to 30 s each on 16 vCPUs (AMD EPYC), summing to 2.5 min.", "r²SCAN single point with band energies (8 atoms, 864 k-points, bands at 207 k-points, spin-polarised): 16 s on 16 vCPUs (AMD EPYC).", "Together these used 6.5 vCPU-hours."]}}